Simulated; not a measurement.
{"formula": "CrAl3", "space_group": "I4/mmm", "property": "orbital make-up of the electronic states", "method": {"name": "r²SCAN, with Löwdin's projections of the states", "program": "our DFT code", "known_error": "In our tests on 61 crystals, our DFT code and VASP agreed within 0.05 eV on a centre and 1 point on a share nine times in ten, but another choice of orbitals often changes a share by 10 to 60% of itself, and typically moves a centre by 0.1 eV, or by 0.3 for an early metal's d and 0.7 for a metal's p."}, "notes": ["Our DFT code projects the states on free atoms' orbitals, made orthogonal by Löwdin's method, and our own script averages over energy, so counts and shares are approximate.", "A shell's centre is the mean energy of the middle 80% of its filled states, over all its element's atoms, and its marks are the means around their 10% and 90% points. Its count includes its share of the bonds, so a formally empty shell has one too.", "Energies are from the Fermi level, and states are counted down to −17 eV. A shell may have gaps between its marks, so its centre is a mean and needn't be a level. Weight in a distant band can pull a mark far out, and the centre too.", "Densities of states are of both spins, and are converged to about 5%, except beside narrow peaks and in dips. Those at the Fermi level are averaged over about 0.1 eV, so beside a steep edge they take in its tail.", "The rest of the states lies in shells that aren't named, such as most elements' outer s, or in no orbital, as between the atoms. Most metals' empty p shells aren't projected on, so their neighbours' counts and shares take in part of that weight.", "The remaining notes are on the crystal's structure and ground state.", "r²SCAN can give a metal moments that are too large, or that the real one lacks, and can choose the wrong order."], "values": {"filled_shells": {"Cr 3d": {"electrons_per_atom": 5.3, "centre_eV": -1.84, "lower_mark_eV": -4.1, "upper_mark_eV": -0.6}, "Al 3p": {"electrons_per_atom": 2.2, "centre_eV": -4.08, "lower_mark_eV": -8.4, "upper_mark_eV": -1.0}}, "states_at_the_fermi_level_per_eV_per_atom": 0.27, "mean_states_per_eV_per_atom_in_ranges_from_the_fermi_level": {"−1.5 to 0 eV": 0.62, "−0.3 to 0 eV": 0.39, "0 to 0.3 eV": 0.23, "0 to 1.5 eV": 0.34}, "shares_at_the_fermi_level_percent": {"Cr 3d": 51, "Al 3p": 36, "the rest": 13}, "states_at_the_fermi_level_per_eV_per_atom_of_its_element": {"Cr 3d": 0.56, "Al 3p": 0.13}}, "structure": {"cell": {"a": 3.822, "c": 8.05}, "sites": [["Cr", "2a", 0, 0, 0], ["Al", "2b", 0, 0, 0.5], ["Al", "4d", 0, 0.5, 0.25]], "relaxed_in": "r²SCAN", "starting_structure": "a calculated one from the Materials Project"}, "ground_state": {"method": "r²SCAN", "program": "our DFT code", "energy_above_hull_meV_per_atom": 0, "magnetic_order": "antiferromagnetic"}, "notes_on_the_results": {"notes": ["Within 1.5 eV of the Fermi level the density of states, per eV and atom and averaged over about 0.1 eV, is highest (1.04) at −1.10 eV. It stays above half of that from −2.88 to −0.68 eV, which reaches beyond those 1.5 eV. Within 1.5 eV of the Fermi level it is lowest (0.17) at +0.50 eV."]}, "run_times": {"this_property": ["Our DFT code, r²SCAN single point with density of states (8 atoms, 405 k-points, 2,312-point k-mesh for the density of states, spin-polarised): 8 s on 16 vCPUs (AMD EPYC)."]}}